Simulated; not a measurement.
{"film": "amorphous In–Zn oxide (In:Zn = 1:2)", "defect": "one H in an oxygen vacancy", "series": "Single H atoms in oxygen vacancies in amorphous In–Zn oxide (In:Zn = 1:2), from site to site", "method": "Plane-wave PAW DFT in our DFT code, at the one k-point (¼, ¼, ¼) and at the film's own fixed lattice. r²SCAN found the structures, with the middle of a smooth cutoff at 330 eV in the searches and then at 540 eV. HSE06, DD-PBE0 and HISS are single points at those structures, at 510 eV. DD-PBE0 has 1/ε∞ = 0.249 of exact exchange, by the film's calculated ε∞, and HISS is a double range-separated hybrid. An even number of electrons was relaxed without spin, and then tested for a lower magnetic state in r²SCAN, but in the hybrids only at saddles with a narrow gap. \"HSE06, relaxed\" is no single point, but has each structure converged again in HSE06. At each charge DFT relaxed starting structures about the site, and for a full shell that stayed there a learned potential proposed more. The lowest form at the site was taken, which needn't be the lowest in the cell. Where hops were searched, it then settled, step by step, into any lower minimum that it reaches with its electrons kept, either over less than 0.2 eV or, if that minimum is no hop away, by a way no higher than its lowest hop. Values are for the settled form unless they say otherwise. Only forms with the H on metal were searched, and a hydroxyl beside trapped electrons may lie lower. Further electrons count as the defect's if a metal within 4.2 Å of the H has a good share of them, so their trap may be a new bond beside it. Some starts at −1 moved metals or an O by 1 to 3 Å to make room for one, and how fast such a form arises is unknown. The learned potential followed up only the first round of those starts, and only where that gave a new or lower form. A formation energy has the Fermi level at the conduction edge, counts O from ½O₂ and H from ½H₂ at rest, and has Kumagai and Oba's correction for a charge's images. A level (q/q′) is the Fermi level at which those charges tie. Levels are counted from the same method's conduction edge in the perfect cell, with its atoms at rest, so a negative one is in the gap and a positive one in the band. That edge is at Γ, from a 2×2×2 mesh. Electrons that spread over more than a quarter of the atoms are the band's, and give no value. Atoms' shares and charges, lengths and harmonic wavenumbers are r²SCAN's. A free energy adds the ideal gas and three modes for each atom that comes or goes, and no other change in the film's vibrations or edges. To see whether the glass itself had relaxed, each full shell's form was undone, with any missing O put back in the best of up to 25 holes. A form one hop away wasn't, and may include such a gain. It's the end of one of the lowest few hops, and others may end lower. In, Ga and Zn count as bonded to O within 2.65, 2.35 and 2.5 Å, and to H within 2.45, 2.2 and 2.25. A bond to O is broken or made if it passes that by 0.15 Å on both sides. Coordinates are in Å from the O, the vacant site, the H or the middle of two H.", "film's_making": "The film is modelled by 7 cubic, periodic and stoichiometric cells of 156 atoms, with no surface and no hydrogen of their own. A learned potential cooled each from a melt, at 10 K/ps from 1,900 to 700 K, at no pressure. 1 more of this film's cells was dropped for beginning to crystallise. r²SCAN relaxed the cells to zero pressure, though a cube keeps a shear stress of about 1 GPa, and aged them: it put a vacancy (neutral, and +2) or a proton at each O, or a hydride beside each metal atom, relaxed, undid that and relaxed again, and kept any form that was over 0.04 eV lower with no O–O or metal–metal bond. A wider search can still find lower ones. A sputtered or ALD film isn't made so, and its structure may differ.", "known_errors": "At 34 sites r²SCAN's search was repeated with twice the effort and another seed. Of their 60 forms, 49 kept their energy within 0.05 eV. Seven came out lower, by up to 0.4 eV (about 30% of r²SCAN's gap), and four higher, by up to 0.75. Forms in five compositions were relaxed again in cells eight times as large, in r²SCAN at the lower cutoff and with no new search. Some bare vacancies then gave their electrons to the band, and fell by 0.4 to 1.5 eV (30% of r²SCAN's gap or more), so the small cell can hold forms that a film wouldn't. They were all three neutral ones whose filled level lay within 0.3 eV of the conduction edge, three of 13 from there to 0.7, and seven of nine at +1 within 0.6, but none of 13 deeper forms. With electrons kept at the defect, 39 levels moved by 0.05 eV (root mean square; 4% of that gap), and 81 formation energies by 0.06, but 20 others, in which more than five atoms move over 0.5 Å, by 0.18 (15%). At the same structures, 16 r²SCAN levels differed in VASP by 0.04 eV, and 40 formation energies by 0.07 (root mean squares; 3 and 5% of the gap). From each method's conduction edge, 29 levels lay on average 0.57 eV higher in r²SCAN than in the RPA with G₀W₀'s edge, and 0.40 higher in HSE06 (19 and 14% of G₀W₀'s gap). DD-PBE0's and HISS's differed from the RPA's by 2 and 5% of it (root mean squares), though their gaps are 17% wider. Those tests were made before starts that rearrange the film were added at −1. With about twice the starts, that form's energy then stayed within 0.05 eV at 11 of 16 sites, fell at two, by up to 0.7 eV (about half of r²SCAN's gap), and rose at three, by up to 0.5. In cells eight times as large, 20 forms with two electrons trapped beside one H were relaxed again too. Five of the nine whose filled level lay over r²SCAN's conduction edge or within 0.3 eV of it gave them to the band, but none of 11 deeper ones. With their electrons kept, their levels moved by 0.05 eV (root mean square; 3% of r²SCAN's gap). ", "lab_check": "We found no measured thermodynamic level or formation energy of this defect in an amorphous film, so those and their trends with composition are unchecked. In crystalline ZnO, r²SCAN makes H on an O site a shallow donor, as is observed. Five of hydrogen's harmonic wavenumbers in crystalline ZnO and In₂O₃ were 5.3% from measured ones in r²SCAN (root mean square, with the stretches' anharmonicity taken out), which just misses our bar of 5%. This defect's two were 8% low and 5% high. HSE06's gap of amorphous InGaZnO₄ is 21% under measured ones, and DD-PBE0's and HISS's are 8 to 9% over.", "cell": {"atoms": "In24 Zn48 O84", "side_Å": 12.44, "film's_density_g/cm³": 6.17}, "site": "cell 3, site 80 (Zn4), an O that was chosen at random, apart from its cell's others", "that_O_in_the_perfect_film": {"its_metals_(and_how_many_O_each_has)": "Zn at 1.88 Å (4 O), Zn at 1.92 Å (4 O), Zn at 1.94 Å (4 O), Zn at 2.12 Å (6 O)", "Bader_charge_e": -1.27, "electron's_potential_energy_over_the_mean_at_O_eV": 0.1, "atoms_within_3.5_Å_xyz": "O 0.00 0.00 0.00; Zn -1.22 1.32 0.57; Zn -0.85 -1.04 -1.38; Zn 1.59 -0.53 0.96; Zn 1.01 1.45 -1.17; O 2.64 0.17 -0.67; O -1.02 2.30 -1.29; O 0.10 0.07 -2.86; O -2.55 -1.55 -0.42; O 1.66 0.78 2.48; Zn 1.95 -0.74 -2.32; O 1.64 -2.34 1.64; O 1.42 2.99 0.05; O -0.85 2.75 1.83; Zn 1.10 2.63 1.93"}, "cell's_gap_eV": {"r²SCAN": 0.9, "HSE06": 1.99, "DD-PBE0": 2.67, "HISS": 2.89, "HSE06, relaxed": 2.07}, "calculated_static_permittivity_in_the_correction": 14.1, "charges": [{"charge": "+1", "starting_structures": "28", "hydrogen_is": "H on metal", "hydrogen": [{"nearest_O_Å": 2.805, "its_metals": "Zn at 1.66 Å (3 O), Zn at 1.82 Å (3 O), Zn at 2.21 Å (3 O)", "Bader_charge_e": -0.45}], "from_the_chosen_site_Å": 0.46, "film's_change": {"furthest_move": "O by 0.43 Å", "bonds_broken": "1 Zn–O"}, "atoms_within_3.5_Å_xyz": "H 0.00 0.00 0.00; Zn -0.93 1.36 0.17; Zn 1.69 -0.39 0.56; Zn -0.77 -0.85 -1.89; Zn 1.32 1.67 -1.74; O -2.26 -1.44 -0.83; O 1.84 0.87 2.07; O 0.39 0.30 -2.88; O 2.73 0.26 -1.02; O -0.84 2.36 -1.59; O 1.75 -2.21 1.19; O -0.63 2.81 1.43; O -2.86 1.57 0.46; Zn 1.32 2.73 1.51; O 1.64 3.06 -0.39", "H's_wavenumbers_cm⁻¹": [1410, 825, 598], "formation_energy_eV": {"r²SCAN": 2.45, "HSE06": 2.49, "DD-PBE0": 2.79, "HISS": 3.09, "HSE06, relaxed": 2.5}, "of_which_the_images'_correction_in_r²SCAN_eV": 0.11, "to_add_for_a_free_energy_eV": {"for its H, against 0.05 bar of H₂": {"100 °C": 0.29, "250 °C": 0.41}, "note": "Those two gases can't be in equilibrium together. In H₂, water sets a far lower potential for O, which wasn't calculated."}}, {"charge": "0", "starting_structures": "7, of which 4 gave electrons to the conduction band and 1 trapped their charge elsewhere in the film", "hydrogen_is": "H on metal", "hydrogen": [{"nearest_O_Å": 2.664, "its_metals": "Zn at 1.64 Å (3 O), Zn at 1.69 Å (3 O)", "Bader_charge_e": -0.43}], "trapped_electrons": {"of_the_highest_filled_level": "In with 3 O has 28% (and gains 0.68 e)"}, "from_the_chosen_site_Å": 0.29, "film's_change": {"furthest_move": "In by 2.55 Å", "move_over_0.5_Å": "5 In, 7 Zn and 6 O", "bonds_broken": "8 In–O and 6 Zn–O", "bonds_made": "4 In–O and 7 Zn–O"}, "trapped_electrons'_Kohn–Sham_level_eV": {"r²SCAN": -0.52, "HSE06": -1.22, "DD-PBE0": -1.87, "HISS": -1.86, "HSE06, relaxed": -1.12}, "formation_energy_eV": {"r²SCAN": 5.16, "HSE06": 5.04, "DD-PBE0": 5.05, "HISS": 5.21, "HSE06, relaxed": 5.01}}, {"charge": "−1", "starting_structures": "75, of which 51 gave electrons to the conduction band, 6 went to another place or bonding and 1 trapped their charge elsewhere in the film", "hydrogen_is": "H on metal", "hydrogen": [{"nearest_O_Å": 2.655, "its_metals": "Zn at 1.72 Å (4 O), Zn at 1.87 Å (3 O)", "Bader_charge_e": -0.46}], "trapped_electrons": {"of_the_highest_filled_level": "Zn with 3 O has 16% (and gains 0.48 e), Zn with 3 O has 14% (and gains 0.50 e), Zn with 3 O has 7% (and gains 0.24 e)", "closest_of_those_metals": "Zn–Zn at 2.60 Å, against 3.39 in the perfect film"}, "from_the_chosen_site_Å": 2.91, "film's_change": {"furthest_move": "Zn by 0.54 Å", "move_over_0.5_Å": "1 Zn", "bonds_broken": "1 In–O"}, "atoms_within_3.5_Å_xyz": "H 0.00 0.00 0.00; Zn 1.60 -0.48 0.41; Zn -0.54 1.64 -0.73; O -0.82 0.50 -2.48; O 2.22 0.33 -1.44; O 1.61 0.76 2.05; O -2.45 1.33 -0.08; Zn -1.58 -2.38 0.69; Zn 0.99 -0.34 -2.76; Zn 1.16 2.52 1.26; O -0.71 -1.77 2.43; O -1.81 -2.23 -1.23; In -2.66 -0.28 -1.75; O 1.80 -2.51 0.82; Zn -2.67 0.57 1.72; Zn 0.59 -0.46 3.22", "H's_wavenumbers_cm⁻¹": [1272, 762, 598], "trapped_electrons'_Kohn–Sham_level_eV": {"r²SCAN": 0.08, "HSE06": -0.48, "DD-PBE0": -1.12, "HISS": -0.97, "HSE06, relaxed": -0.5}, "formation_energy_eV": {"r²SCAN": 4.87, "HSE06": 4.62, "DD-PBE0": 4.33, "HISS": 4.7, "HSE06, relaxed": 4.58}, "of_which_the_images'_correction_in_r²SCAN_eV": 0.1, "to_add_for_a_free_energy_eV": {"for its H, against 0.05 bar of H₂": {"100 °C": 0.28}, "note": "Those two gases can't be in equilibrium together. In H₂, water sets a far lower potential for O, which wasn't calculated."}}], "level_(+1/−1)_from_the_conduction_edge_eV": {"r²SCAN": 1.21, "HSE06": 1.07, "DD-PBE0": 0.77, "HISS": 0.81, "HSE06, relaxed": 1.04}, "stable_charge_at_the_conduction_edge,_before_any_hop": {"r²SCAN": "+1", "HSE06": "+1", "DD-PBE0": "+1", "HISS": "+1", "HSE06, relaxed": "+1"}, "those_methods_agree_on_it": true, "formation_energy_of_this_site's_vacancy_with_no_H,_before_any_settling_elsewhere,_by_charge_eV": {"+2": {"r²SCAN": 2.39, "HSE06": 2.5, "DD-PBE0": 3.12, "HISS": 3.47, "HSE06, relaxed": 2.53}, "0": {"r²SCAN": 3.44, "HSE06": 3.29, "DD-PBE0": 3.3, "HISS": 3.75, "HSE06, relaxed": 3.29}}, "energy_of_filling_it_from_H₂,_for_each_H,_with_electrons_at_the_conduction_edge_eV": {"from charge 0 to +1": {"r²SCAN": -0.99, "HSE06": -0.8, "DD-PBE0": -0.51, "HISS": -0.66, "HSE06, relaxed": -0.78}, "from charge +2 to +1": {"r²SCAN": 0.06, "HSE06": -0.01, "DD-PBE0": -0.32, "HISS": -0.38, "HSE06, relaxed": -0.03}}, "notes": ["At charge 0, in r²SCAN, the highest filled level lies over the conduction edge or within 0.6 eV of it, so in a larger cell the band may take its electrons.", "At charge −1, in r²SCAN, the highest filled level lies over the conduction edge or within 0.3 eV of it, so in a larger cell the band may take its electrons.", "At charge −1, a start whose charge was trapped further off, and so doesn't count as this defect's, lay 0.8 eV lower in the search."], "note_on_the_runs": "A run of rough relaxations has up to four, with the time of all and the steps of the longest.", "run_times": ["rough r²SCAN relaxations of a search, in our DFT code, 15 runs (156 atoms): 36 to 364 s each on 8 vCPUs (AMD EPYC).", "relaxations with a learned potential, and not DFT, 2 runs (156 atoms): 5 to 6 s each on one shared H100.", "rough r²SCAN relaxations of a search, in our DFT code, 30 runs (156 atoms): 105 to 2,064 s each on 4 vCPUs (AMD EPYC, Intel Xeon).", "r²SCAN relaxation and single point, in our DFT code, 4 runs (156 atoms): 125 to 574 s each on 8 vCPUs (AMD EPYC, Intel Xeon).", "single points in HSE06, DD-PBE0, HISS, with the search for lower states, in our DFT code, 2 runs (156 atoms): 35 to 39 s each on one H200.", "HSE06 relaxation and single point, in our DFT code, 2 runs (156 atoms): 18 s each on one H200.", "r²SCAN force constants by finite differences, in our DFT code, 3 runs (156 atoms): 125 to 180 s each on 8 vCPUs (AMD EPYC).", "single points in HSE06, DD-PBE0, HISS, with the search for lower states, in our DFT code, 2 runs (156 atoms): 45 to 124 s each on one H100.", "HSE06 relaxation and single point, in our DFT code, 2 runs (156 atoms): 48 to 54 s each on one H100.", "the molecule O₂ in each method, in our DFT code (2 atoms): 65 s on one H200.", "the molecule H₂ in each method, in our DFT code (2 atoms): 80 s on one H200.", "single points in r²SCAN, HSE06, DD-PBE0, HISS, with the search for lower states, in our DFT code (156 atoms): 93 s on one H200.", "single points in HSE06, with the search for lower states, in our DFT code (156 atoms): 37 s on one H200."]}